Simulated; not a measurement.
{"material": "amorphous Ge₂₁In₂₀P₁₂Se₄₇", "family": "selector and phase-change alloys", "design": {"base": "Se", "second": "P", "second_percent": 12, "third": "In", "third_percent": 20, "fourth": "Ge", "fourth_percent": 21}, "nominal_atomic_percent": {"Ge": 21.0, "In": 20.0, "P": 12.0, "Se": 47.0}, "method": "One cell of this glass, which learned potentials quenched from the melt and DFT then relaxed. One cell's values scatter about the glass's. The melts were cooled under a load, which was chosen to bring six trial glasses near their measured densities. So fast a quench leaves more disorder than a real glass has, and the composition may really crystallise or unmix. VASP then calculated the cells in r²SCAN+rVV10 at one k-point, without spin. A cell counts as relaxed if no force is over 0.15 eV/Å. A learned potential proposes how the ions follow a strain or a field, and directions in which it slides are pinned. That can leave one cell's modulus a fifth too high. The moduli are Voigt's averages, an upper bound. Neighbours are counted within 0.4 Å of the sum of their covalent radii but not across four-membered rings, and their means are over the atoms. The mean bond length averages each kind of bond's median. The formation energy is from the elements' crystals and molecules, whose runs had their own cutoff and k-meshes, with no correction. The electrons' responses are plain r²SCAN's. The spectrum is of independent electrons on a finer mesh, with the empty bands raised by HSE06's shift. Tauc's line is fitted where α is 100,000 to 400,000 per cm. The index is at 1550 nm, from that spectrum alone. The index leaves out the defects' absorption, below the Tauc gap or under 0.25 eV in r²SCAN. A nearly gapless cell's index can be a fifth from the others'.", "check_against_measurements": {"summary": "Against measurements on chalcogenide films and glasses, this method's mean error, and its root-mean-square error in a change, were: density 3% low and 4% (32 cases, and 1 with no value); Young's modulus 14% low and 20% (32 cases); index 7% high and 11% (18 cases); dielectric constant κ 4% high and 24% (8 cases, and 2 with no value); Tauc gap 22% low and 29% (27 cases). Over amorphous materials of all sorts, they were 1% high and 2% for 50 bond lengths, and 1% high and 13% for 53 coordination numbers. Between like materials the Tauc gap did no better than predicting no change. There were too few cases to judge dielectric constant κ. No formation energy or thermal conductivity was compared.", "properties": {"density": {"bar": "met", "least_change_taken_as_resolved": "10%"}, "Young's modulus": {"bar": "missed, with an error in a change of 20%, against a bar of 13% and 44% for predicting no change", "least_change_taken_as_resolved": "22%"}, "refractive index": {"bar": "missed, with an error in a change of 11%, against a bar of 3.5% and 22% for predicting no change", "least_change_taken_as_resolved": "13%"}, "mean bond length": {"bar": "missed, with an error in a change of 2.7% among films, against a bar of 2% and 22% for predicting no change", "least_change_taken_as_resolved": "4%"}, "mean coordination number": {"bar": "missed, with an error in a change of 13% (15% among films), against a bar of 10% and 69% for predicting no change", "least_change_taken_as_resolved": "17%"}}, "failed": {"Tauc gap, between like materials": "an error in a change of 29%, against a bar of 9% and 24% for predicting no change"}}, "atoms_in_the_cell": {"Ge": 21, "In": 20, "P": 12, "Se": 47}, "density_g_per_cm3": 5.044, "youngs_modulus_gpa": 35.759, "mean_coordination": 3.24, "mean_bond_length_angstrom": 2.576, "formation_energy_ev_per_atom": -0.291, "static_dielectric_constant": 22.138, "refractive_index": 3.446, "tauc_gap_ev": 0.855, "bulk_modulus_gpa": 27.58, "shear_modulus_gpa": 13.926, "electronic_dielectric_constant": 10.832, "hse06_gap_between_levels_at_gamma_ev": 0.925, "failures": [], "structure_from_the_learned_potential": {"cubic_cell_side_angstrom": 13.784, "positions_angstrom": {"Ge": [[10.446, 13.092, 6.851], [2.625, 10.161, 3.75], [0.292, 3.699, 2.764], [2.283, 4.425, 12.844], [6.233, 12.617, 0.284], [10.196, 8.743, 9.552], [10.638, 4.021, 1.845], [2.908, 11.576, 11.128], [7.174, 3.445, 8.473], [5.135, 10.3, 0.934], [12.477, 1.236, 12.857], [6.329, 5.233, 10.03], [1.006, 0.732, 2.571], [3.939, 4.609, 9.712], [12.857, 11.185, 0.609], [7.007, 7.824, 10.077], [7.509, 9.172, 5.702], [8.472, 6.469, 3.84], [3.475, 3.085, 4.078], [7.482, 3.916, 3.972], [12.468, 4.423, 12.083]], "In": [[13.672, 7.548, 3.065], [1.443, 12.387, 0.926], [3.83, 7.675, 12.241], [0.84, 2.706, 6.581], [5.456, 11.004, 8.263], [6.237, 5.505, 0.436], [8.695, 1.507, 1.344], [11.92, 10.359, 5.183], [3.923, 0.795, 8.481], [13.47, 12.435, 10.409], [9.416, 11.379, 2.498], [10.35, 3.128, 6.002], [12.369, 6.43, 10.466], [11.622, 6.606, 6.821], [9.83, 11.578, 12.366], [1.212, 12.036, 7.197], [11.816, 2.383, 9.229], [10.645, 8.048, 0.004], [6.185, 0.06, 5.204], [5.889, 1.602, 11.634]], "P": [[4.317, 9.31, 5.172], [5.971, 9.293, 3.677], [4.158, 2.942, 6.555], [12.818, 5.371, 1.796], [3.048, 4.604, 7.526], [5.005, 5.988, 4.291], [4.122, 6.502, 7.177], [0.076, 5.473, 13.649], [3.405, 7.26, 5.168], [6.2, 7.213, 2.948], [6.073, 5.934, 6.256], [6.216, 3.729, 6.282]], "Se": [[12.545, 8.617, 9.151], [9.505, 9.326, 4.229], [12.377, 10.472, 12.134], [3.674, 11.856, 2.361], [9.189, 6.08, 1.35], [11.273, 0.194, 10.868], [7.042, 3.998, 12.016], [11.206, 5.117, 4.663], [6.767, 1.159, 9.022], [11.091, 12.843, 0.828], [4.755, 0.692, 0.059], [2.98, 10.068, 12.991], [6.304, 3.24, 1.999], [12.248, 11.513, 7.645], [0.002, 2.704, 11.105], [3.468, 2.446, 10.625], [7.929, 13.509, 12.578], [1.905, 2.691, 1.346], [1.446, 4.699, 4.534], [4.912, 12.589, 10.432], [8.722, 1.877, 4.458], [2.315, 6.149, 10.709], [11.02, 12.726, 4.412], [11.992, 9.424, 2.074], [2.142, 8.456, 2.201], [9.34, 7.634, 7.629], [4.794, 8.833, 9.441], [9.551, 3.862, 8.437], [1.101, 0.4, 8.683], [6.385, 7.755, 12.569], [1.486, 10.495, 9.544], [0.779, 11.458, 4.577], [3.856, 12.473, 6.755], [9.116, 10.776, 9.923], [12.668, 1.833, 3.132], [12.071, 1.347, 6.808], [1.617, 13.347, 12.2], [10.713, 3.17, 13.135], [7.313, 12.984, 2.513], [13.378, 8.165, 5.609], [8.715, 9.883, 0.301], [9.84, 7.116, 11.324], [7.47, 11.468, 6.655], [13.395, 7.58, 12.99], [12.926, 4.862, 8.3], [3.577, 5.946, 0.54], [2.283, 0.905, 4.592]]}}, "structure_relaxed_by_dft": {"cubic_cell_side_angstrom": 13.755, "positions_angstrom": {"Ge": [[10.316, 12.9, 6.767], [2.53, 10.17, 3.639], [0.195, 3.565, 2.781], [2.507, 4.552, 12.98], [6.073, 12.698, 0.295], [10.222, 8.696, 9.561], [10.629, 4.198, 1.879], [2.724, 11.573, 11.005], [7.133, 3.394, 8.365], [5.076, 10.332, 0.812], [12.35, 1.197, 12.856], [6.308, 5.157, 9.947], [0.993, 0.627, 2.555], [3.903, 4.608, 9.629], [12.691, 11.137, 0.816], [7.103, 7.654, 9.923], [7.253, 9.147, 5.784], [8.569, 6.776, 3.798], [3.512, 3.094, 3.949], [7.612, 3.961, 3.947], [12.618, 4.379, 12.154]], "In": [[0.54, 6.997, 3.561], [1.342, 12.285, 0.848], [4.033, 7.793, 11.99], [0.801, 2.428, 6.645], [5.436, 10.98, 8.346], [6.395, 5.587, 0.386], [8.811, 1.475, 1.369], [12.069, 10.256, 4.923], [3.914, 0.774, 8.364], [12.977, 12.206, 10.16], [9.253, 11.374, 2.536], [10.434, 3.097, 5.958], [12.417, 6.42, 10.6], [11.773, 6.617, 6.934], [9.689, 11.589, 12.406], [1.259, 11.911, 7.237], [11.661, 2.374, 9.288], [10.653, 8.276, 13.699], [6.324, 0.12, 5.426], [5.815, 1.602, 11.588]], "P": [[4.157, 9.265, 5.083], [5.876, 9.455, 3.725], [4.119, 2.971, 6.463], [12.89, 5.405, 1.882], [3.016, 4.612, 7.425], [5.176, 6.041, 4.148], [4.004, 6.511, 6.964], [0.221, 5.448, 13.745], [3.434, 7.171, 4.898], [6.284, 7.43, 2.899], [6.057, 5.969, 6.207], [6.16, 3.757, 6.206]], "Se": [[12.59, 8.606, 9.262], [9.28, 9.278, 4.271], [12.19, 10.32, 12.356], [3.601, 11.85, 2.264], [9.255, 6.291, 1.338], [10.872, 0.455, 10.995], [7.063, 3.969, 11.918], [11.25, 5.191, 4.735], [6.726, 1.11, 8.912], [10.948, 12.845, 0.834], [4.615, 0.811, 0.062], [2.958, 10.051, 12.857], [6.472, 3.306, 1.898], [12.132, 11.267, 7.427], [13.732, 2.57, 11.085], [3.435, 2.461, 10.542], [7.781, 13.538, 12.569], [1.749, 2.62, 1.264], [1.395, 4.578, 4.574], [4.806, 12.572, 10.451], [8.751, 1.84, 4.452], [2.339, 6.13, 10.789], [10.902, 12.663, 4.325], [11.932, 9.386, 2.261], [1.768, 8.683, 2.01], [9.439, 7.639, 7.594], [4.864, 8.636, 9.32], [9.488, 3.883, 8.364], [1.224, 0.335, 8.671], [6.589, 7.765, 12.432], [1.675, 10.276, 9.347], [0.795, 11.549, 4.568], [3.924, 12.364, 6.674], [9.116, 10.739, 9.939], [12.622, 1.688, 3.267], [11.978, 1.213, 6.914], [1.399, 13.24, 12.121], [10.737, 3.315, 13.2], [7.155, 13.041, 2.524], [13.635, 8.122, 5.81], [8.531, 9.91, 0.385], [9.839, 7.075, 11.357], [7.484, 11.438, 6.729], [13.424, 7.532, 13.119], [12.898, 4.77, 8.425], [3.769, 6.207, 0.55], [2.426, 0.89, 4.47]]}}, "run_times": ["melt and quench on a learned NEP in LAMMPS, and an anneal on PET-MAD-S 1.6, 6 runs (100 atoms): 1,183 to 1,286 s each on 4 vCPUs (AMD EPYC).", "r²SCAN+rVV10 relaxation in VASP, 6 runs (100 atoms): 559 to 1,571 s each on 16 vCPUs (AMD EPYC, Intel Xeon).", "r²SCAN response to a field in VASP, 4 runs (100 atoms): 980 to 2,295 s each on 16 vCPUs (AMD EPYC, Intel Xeon).", "r²SCAN+rVV10 force constants in VASP, 3 runs (100 atoms): 618 to 935 s each on 16 vCPUs (AMD EPYC, Intel Xeon).", "r²SCAN+rVV10 elastic constants in VASP, 6 runs (100 atoms): 713 to 1,368 s each on 16 vCPUs (AMD EPYC, Intel Xeon).", "HSE06 levels in VASP, 4 runs (100 atoms): 134 to 216 s each on 16 vCPUs (AMD EPYC).", "r²SCAN optical spectrum in VASP, 4 runs (100 atoms): 541 to 644 s each on 16 vCPUs (AMD EPYC).", "r²SCAN+rVV10 force constants in VASP, with no result: 341 s on 16 vCPUs (AMD EPYC)."]}